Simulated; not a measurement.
{"formula": "Ba5B4TeO14", "space_group": "P4/mnc", "property": "band gap under pressure", "method": {"name": "r²SCAN, from cells of slightly less and more volume with the shape and atoms relaxed, at 0 K", "program": "dft", "known_error": "In our tests of r²SCAN on nine mostly stiff crystals without moments, the gap's dE/d ln V was on average 1.0 eV from the measured one and its dE/dP 7 meV per GPa, though a soft crystal's error per GPa can be many times that."}, "notes": ["The slopes leave out spin–orbit coupling, which can change them.", "The remaining notes are on the crystal's structure and ground state.", "The gap in r²SCAN is typically 20 to 30% too narrow, by our tests."], "values": {"gap_slope_with_pressure_meV_per_GPa": 37.1, "gap_slope_with_log_volume_eV": -2.82, "least_direct_gap_slope_with_log_volume_eV": -3.07, "hydrostatic_bulk_modulus_GPa": 75.9}, "structure": {"cell": {"a": 7.951, "c": 10.875}, "sites": [["Ba", "2a", 0, 0, 0], ["Ba", "8g", 0.1645, 0.6645, 0.25], ["B", "8h", 0.1494, 0.3721, 0], ["Te", "2b", 0, 0, 0.5], ["O", "4e", 0, 0, 0.3263], ["O", "8h", 0.2525, 0.5219, 0], ["O", "16i", 0.103, 0.3069, 0.1098]], "relaxed_in": "r²SCAN", "starting_structure": "a guess, made by putting other elements into another crystal's structure, and relaxing or resizing it with learned potentials"}, "ground_state": {"method": "r²SCAN", "program": "dft", "energy_above_hull_meV_per_atom": 0, "band_gap_eV": 3.53, "band_gap_with_spin_orbit_eV": 3.54, "magnetic_order": "none"}, "notes_on_the_results": {"notes": ["With 2% less and more volume (steps of 0.02 in ln V), and the shape and atoms relaxed, the pressure changes by +1.59 and −1.45 GPa, which is a bulk modulus of 75.9 GPa. Each 1% of volume changes a by 0.39% and c by 0.21%.", "The r²SCAN gap changes by +57 meV when squeezed and by −56 meV when stretched, so dE/d ln V is −2.82 eV and dE/dP is 37.1 meV per GPa.", "The least direct gap changes by +62 meV when squeezed and by −61 meV when stretched, so its dE/d ln V is −3.07 eV and its dE/dP is 40.4 meV per GPa."]}, "run_times": {"this_property": ["r²SCAN relaxation in a fixed cell, 5 runs (48 atoms, 64 k-points): from 19 s (1 step) to 40 s (5 steps) on 16 vCPUs (AMD EPYC), summing to 2.6 min.", "r²SCAN single point with band energies, 3 runs (48 atoms, 3×3×3 k-mesh, bands at 21 k-points): 17 to 22 s each on 16 vCPUs (AMD EPYC), summing to 60 s.", "Together these used 57 vCPU-minutes."]}}